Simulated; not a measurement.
{"material": "amorphous Ga₀.₅La₀.₅O₁.₀₉N₀.₂₇ on 4H-SiC", "family": "amorphous insulators on GaN and silicon carbide", "design": {"channel": "4H-SiC", "host": "Ga", "guest": "La", "share": 0.5, "nitrogen": 0.2}, "what": "one periodic stack of amorphous Ga₀.₅La₀.₅O₁.₀₉N₀.₂₇ and 4H-SiC(0001), with two interfaces", "formula": "Ga21La21C120H24N14O54Si120", "method": "Quenched from the melt with the learned potential PET-MAD, and partly relaxed in r²SCAN with the channel's inner planes held. The barriers use this stack's line-up, HSE06 edges for the channel, and dielectric-dependent PBE0 edges for the vibrating glass. The channel is two mirrored halves, whose backs are capped with hydrogen and face each other across a gap.", "check_against_measurements": {"summary": "Barriers for holes were compared with 18 photoemission values from three groups, mostly of simple oxides on GaN. A change of insulator within one group's values was 0.63 eV off, against 1.03 eV for predicting no change, but among the metal oxides alone it was hardly better than predicting no change. Barriers for electrons failed the same check (1.6 eV off, no better than no change), and oxynitrides, the interface's own dipole and the other properties are unchecked.", "properties": {"barrier for holes": {"bar": "missed, with an error in a change of 0.63 eV, where 0.5 was allowed and predicting no change gives 1.03", "least_change_taken_as_resolved": "0.65 eV"}}, "failed": {"barrier for electrons": "an error in a change of 1.63 eV, against a bar of 0.50 and 1.60 for predicting no change"}}, "known_limit": "Against 12 measured cases on GaN and SiC, ten of this method's conduction edges were within about 0.8 eV, as often high as low. MgO's was about 3 eV too low, and that of an oxide of Al and Ti 1.5 eV too high. So a change in the barrier for electrons between insulators was no better than predicting none.", "caveats": ["By our own rule, a cell is partly crystallised if its cations' strongest Bragg peak is over half a perfect crystal's. Glassy ones have 0.15 to 0.4 of it, and some lie between.", "The hybrid's gaps of these glasses can miss those of real films by about 2 eV either way. Silica's is 9.9 eV against a measured 8.9 (Afanas'ev and Stesmans, 2000), and MgO's barriers on GaN are 2.3 eV for holes and 0.1 for electrons, against a measured 1.2 and 2.8 (Supardan and colleagues, 2019)."], "quench_ps": 13.8, "partly_crystallised": false, "strongest_bragg_peak_of_the_cations": 0.22, "barriers_ev": {"electrons": -0.401, "holes": 1.48}, "r2scan_gap_at_one_k_point_ev": 1.157, "largest_force_left_ev_angstrom": 0.11, "structure_from_learned_potential": {"lattice_angstrom": [[9.228, 5.328, 0.0], [-9.228, 5.328, 0.0], [0.0, 0.0, 46.735]], "sites_fractional": [["Si", 0.0016, 0.4991, 0.5858], ["Si", 0.1662, 0.8332, 0.5855], ["Si", 0.0015, 0.0028, 0.5859], ["Si", 0.1684, 0.3374, 0.5869], ["Si", 0.3335, 0.6713, 0.585], ["Si", 0.3315, 0.1675, 0.5852], ["Si", 0.5056, 0.5008, 0.5846], ["Si", 0.6688, 0.8347, 0.5867], ["Si", 0.5024, 0.0031, 0.5872], ["Si", 0.6677, 0.3336, 0.5845], ["Si", 0.834, 0.6709, 0.5852], ["Si", 0.8335, 0.165, 0.5867], ["C", 0.1656, 0.6669, 0.5722], ["C", 0.3342, 0.0008, 0.5734], ["C", 0.1675, 0.1706, 0.5725], ["C", 0.3361, 0.503, 0.5729], ["C", 0.502, 0.837, 0.5732], ["C", 0.5005, 0.3317, 0.5719], ["C", 0.6683, 0.6689, 0.572], ["C", 0.8337, 0.0004, 0.5726], ["C", 0.6679, 0.1674, 0.5729], ["C", 0.8347, 0.5018, 0.5728], ["C", 0.001, 0.8351, 0.5722], ["C", 0.0004, 0.3329, 0.5732], ["Si", 0.1662, 0.6665, 0.5321], ["Si", 0.3335, 0.0, 0.5326], ["Si", 0.1665, 0.1675, 0.5324], ["Si", 0.3336, 0.5003, 0.5325], ["Si", 0.5006, 0.8342, 0.5327], ["Si", 0.4999, 0.3329, 0.5319], ["Si", 0.667, 0.6675, 0.5321], ["Si", 0.8333, 0.0, 0.5326], ["Si", 0.6667, 0.1663, 0.5325], ["Si", 0.8337, 0.5004, 0.5323], ["Si", 1.0, 0.8336, 0.5322], ["Si", 0.0001, 0.3329, 0.5327], ["C", 0.1667, 0.5, 0.5191], ["C", 0.3333, 0.8333, 0.5191], ["C", 0.1667, 1.0, 0.5191], ["C", 0.3333, 0.3333, 0.5191], ["C", 0.5, 0.6667, 0.5191], ["C", 0.5, 0.1667, 0.5191], ["C", 0.6667, 0.5, 0.5191], ["C", 0.8333, 0.8333, 0.5191], ["C", 0.6667, 1.0, 0.5191], ["C", 0.8333, 0.3333, 0.5191], ["C", 0.0, 0.6667, 0.5191], ["C", 0.0, 0.1667, 0.5191], ["Si", 0.1667, 0.5, 0.4786], ["Si", 0.3333, 0.8333, 0.4786], ["Si", 0.1667, 1.0, 0.4786], ["Si", 0.3333, 0.3333, 0.4786], ["Si", 0.5, 0.6667, 0.4786], ["Si", 0.5, 0.1667, 0.4786], ["Si", 0.6667, 0.5, 0.4786], ["Si", 0.8333, 0.8333, 0.4786], ["Si", 0.6667, 1.0, 0.4786], ["Si", 0.8333, 0.3333, 0.4786], ["Si", 0.0, 0.6667, 0.4786], ["Si", 0.0, 0.1667, 0.4786], ["C", 0.1667, 0.6667, 0.4651], ["C", 0.3333, 0.0, 0.4651], ["C", 0.1667, 0.1667, 0.4651], ["C", 0.3333, 0.5, 0.4651], ["C", 0.5, 0.8333, 0.4651], ["C", 0.5, 0.3333, 0.4651], ["C", 0.6667, 0.6667, 0.4651], ["C", 0.8333, 0.0, 0.4651], ["C", 0.6667, 0.1667, 0.4651], ["C", 0.8333, 0.5, 0.4651], ["C", 0.0, 0.8333, 0.4651], ["C", 0.0, 0.3333, 0.4651], ["Si", 0.1667, 0.6667, 0.4247], ["Si", 0.3333, 0.0, 0.4247], ["Si", 0.1667, 0.1667, 0.4247], ["Si", 0.3333, 0.5, 0.4247], ["Si", 0.5, 0.8333, 0.4247], ["Si", 0.5, 0.3333, 0.4247], ["Si", 0.6667, 0.6667, 0.4247], ["Si", 0.8333, 0.0, 0.4247], ["Si", 0.6667, 0.1667, 0.4247], ["Si", 0.8333, 0.5, 0.4247], ["Si", 0.0, 0.8333, 0.4247], ["Si", 0.0, 0.3333, 0.4247], ["C", 1.0, 0.5, 0.4114], ["C", 0.1667, 0.8333, 0.4114], ["C", 0.0, 0.0, 0.4114], ["C", 0.1667, 0.3333, 0.4114], ["C", 0.3333, 0.6667, 0.4114], ["C", 0.3333, 0.1667, 0.4114], ["C", 0.5, 0.5, 0.4114], ["C", 0.6667, 0.8333, 0.4114], ["C", 0.5, 1.0, 0.4114], ["C", 0.6667, 0.3333, 0.4114], ["C", 0.8333, 0.6667, 0.4114], ["C", 0.8333, 0.1667, 0.4114], ["Si", 1.0, 0.5, 0.3709], ["Si", 0.1667, 0.8333, 0.3709], ["Si", 0.0, 0.0, 0.3709], ["Si", 0.1667, 0.3333, 0.3709], ["Si", 0.3333, 0.6667, 0.3709], ["Si", 0.3333, 0.1667, 0.3709], ["Si", 0.5, 0.5, 0.3709], ["Si", 0.6667, 0.8333, 0.3709], ["Si", 0.5, 1.0, 0.3709], ["Si", 0.6667, 0.3333, 0.3709], ["Si", 0.8333, 0.6667, 0.3709], ["Si", 0.8333, 0.1667, 0.3709], ["C", 0.1667, 0.6667, 0.3574], ["C", 0.3333, 0.0, 0.3574], ["C", 0.1667, 0.1667, 0.3574], ["C", 0.3333, 0.5, 0.3574], ["C", 0.5, 0.8333, 0.3574], ["C", 0.5, 0.3333, 0.3574], ["C", 0.6667, 0.6667, 0.3574], ["C", 0.8333, 0.0, 0.3574], ["C", 0.6667, 0.1667, 0.3574], ["C", 0.8333, 0.5, 0.3574], ["C", 0.0, 0.8333, 0.3574], ["C", 0.0, 0.3333, 0.3574], ["H", 0.1667, 0.6667, 0.3345], ["H", 0.3333, 0.0, 0.3345], ["H", 0.1667, 0.1667, 0.3345], ["H", 0.3333, 0.5, 0.3345], ["H", 0.5, 0.8333, 0.3345], ["H", 0.5, 0.3333, 0.3345], ["H", 0.6667, 0.6667, 0.3345], ["H", 0.8333, 0.0, 0.3345], ["H", 0.6667, 0.1667, 0.3345], ["H", 0.8333, 0.5, 0.3345], ["H", 0.0, 0.8333, 0.3345], ["H", 0.0, 0.3333, 0.3345], ["Si", 0.0017, 0.4988, 0.9987], ["Si", 0.1701, 0.8272, 0.0011], ["Si", 0.9964, 0.0032, 1.0], ["Si", 0.1699, 0.335, 0.998], ["Si", 0.3319, 0.6641, 0.0037], ["Si", 0.3261, 0.1588, 0.0006], ["Si", 0.5048, 0.507, 0.9993], ["Si", 0.6663, 0.8386, 0.9995], ["Si", 0.4983, 0.0046, 0.0019], ["Si", 0.661, 0.3321, 0.9942], ["Si", 0.834, 0.6713, 0.9985], ["Si", 0.8303, 0.1676, 0.9982], ["C", 0.1637, 0.661, 0.015], ["C", 0.3309, 0.9979, 0.0148], ["C", 0.1645, 0.1679, 0.0131], ["C", 0.3344, 0.498, 0.0136], ["C", 0.4988, 0.8357, 0.0144], ["C", 0.4974, 0.3326, 0.0113], ["C", 0.6694, 0.6717, 0.0132], ["C", 0.8317, 0.0029, 0.0134], ["C", 0.6666, 0.1716, 0.0123], ["C", 0.8314, 0.4995, 0.0104], ["C", 0.0026, 0.8359, 0.0123], ["C", 0.001, 0.3325, 0.0119], ["Si", 0.1654, 0.6653, 0.0547], ["Si", 0.3329, 0.9997, 0.0546], ["Si", 0.1661, 0.1673, 0.0537], ["Si", 0.3333, 0.4986, 0.054], ["Si", 0.5004, 0.8341, 0.0544], ["Si", 0.5004, 0.3334, 0.0528], ["Si", 0.6674, 0.6676, 0.0536], ["Si", 0.833, 0.0007, 0.0537], ["Si", 0.6672, 0.1687, 0.0532], ["Si", 0.8323, 0.4992, 0.0524], ["Si", 0.0001, 0.8337, 0.0534], ["Si", 0.0003, 0.333, 0.0531], ["C", 0.1667, 0.5, 0.0672], ["C", 0.3333, 0.8333, 0.0672], ["C", 0.1667, 1.0, 0.0672], ["C", 0.3333, 0.3333, 0.0672], ["C", 0.5, 0.6667, 0.0672], ["C", 0.5, 0.1667, 0.0672], ["C", 0.6667, 0.5, 0.0672], ["C", 0.8333, 0.8333, 0.0672], ["C", 0.6667, 1.0, 0.0672], ["C", 0.8333, 0.3333, 0.0672], ["C", 0.0, 0.6667, 0.0672], ["C", 0.0, 0.1667, 0.0672], ["Si", 0.1667, 0.5, 0.1077], ["Si", 0.3333, 0.8333, 0.1077], ["Si", 0.1667, 1.0, 0.1077], ["Si", 0.3333, 0.3333, 0.1077], ["Si", 0.5, 0.6667, 0.1077], ["Si", 0.5, 0.1667, 0.1077], ["Si", 0.6667, 0.5, 0.1077], ["Si", 0.8333, 0.8333, 0.1077], ["Si", 0.6667, 1.0, 0.1077], ["Si", 0.8333, 0.3333, 0.1077], ["Si", 0.0, 0.6667, 0.1077], ["Si", 0.0, 0.1667, 0.1077], ["C", 0.1667, 0.6667, 0.1212], ["C", 0.3333, 0.0, 0.1212], ["C", 0.1667, 0.1667, 0.1212], ["C", 0.3333, 0.5, 0.1212], ["C", 0.5, 0.8333, 0.1212], ["C", 0.5, 0.3333, 0.1212], ["C", 0.6667, 0.6667, 0.1212], ["C", 0.8333, 0.0, 0.1212], ["C", 0.6667, 0.1667, 0.1212], ["C", 0.8333, 0.5, 0.1212], ["C", 0.0, 0.8333, 0.1212], ["C", 0.0, 0.3333, 0.1212], ["Si", 0.1667, 0.6667, 0.1616], ["Si", 0.3333, 0.0, 0.1616], ["Si", 0.1667, 0.1667, 0.1616], ["Si", 0.3333, 0.5, 0.1616], ["Si", 0.5, 0.8333, 0.1616], ["Si", 0.5, 0.3333, 0.1616], ["Si", 0.6667, 0.6667, 0.1616], ["Si", 0.8333, 0.0, 0.1616], ["Si", 0.6667, 0.1667, 0.1616], ["Si", 0.8333, 0.5, 0.1616], ["Si", 0.0, 0.8333, 0.1616], ["Si", 0.0, 0.3333, 0.1616], ["C", 1.0, 0.5, 0.175], ["C", 0.1667, 0.8333, 0.175], ["C", 0.0, 0.0, 0.175], ["C", 0.1667, 0.3333, 0.175], ["C", 0.3333, 0.6667, 0.175], ["C", 0.3333, 0.1667, 0.175], ["C", 0.5, 0.5, 0.175], ["C", 0.6667, 0.8333, 0.175], ["C", 0.5, 1.0, 0.175], ["C", 0.6667, 0.3333, 0.175], ["C", 0.8333, 0.6667, 0.175], ["C", 0.8333, 0.1667, 0.175], ["Si", 1.0, 0.5, 0.2155], ["Si", 0.1667, 0.8333, 0.2155], ["Si", 0.0, 0.0, 0.2155], ["Si", 0.1667, 0.3333, 0.2155], ["Si", 0.3333, 0.6667, 0.2155], ["Si", 0.3333, 0.1667, 0.2155], ["Si", 0.5, 0.5, 0.2155], ["Si", 0.6667, 0.8333, 0.2155], ["Si", 0.5, 1.0, 0.2155], ["Si", 0.6667, 0.3333, 0.2155], ["Si", 0.8333, 0.6667, 0.2155], ["Si", 0.8333, 0.1667, 0.2155], ["C", 0.1667, 0.6667, 0.229], ["C", 0.3333, 0.0, 0.229], ["C", 0.1667, 0.1667, 0.229], ["C", 0.3333, 0.5, 0.229], ["C", 0.5, 0.8333, 0.229], ["C", 0.5, 0.3333, 0.229], ["C", 0.6667, 0.6667, 0.229], ["C", 0.8333, 0.0, 0.229], ["C", 0.6667, 0.1667, 0.229], ["C", 0.8333, 0.5, 0.229], ["C", 0.0, 0.8333, 0.229], ["C", 0.0, 0.3333, 0.229], ["H", 0.1667, 0.6667, 0.2519], ["H", 0.3333, 0.0, 0.2519], ["H", 0.1667, 0.1667, 0.2519], ["H", 0.3333, 0.5, 0.2519], ["H", 0.5, 0.8333, 0.2519], ["H", 0.5, 0.3333, 0.2519], ["H", 0.6667, 0.6667, 0.2519], ["H", 0.8333, 0.0, 0.2519], ["H", 0.6667, 0.1667, 0.2519], ["H", 0.8333, 0.5, 0.2519], ["H", 0.0, 0.8333, 0.2519], ["H", 0.0, 0.3333, 0.2519], ["O", 0.1827, 0.8865, 0.8511], ["La", 0.6892, 0.3253, 0.7052], ["La", 0.6368, 0.1313, 0.9265], ["La", 0.9867, 0.1722, 0.9291], ["Ga", 0.0058, 0.844, 0.6383], ["Ga", 0.4322, 0.6162, 0.697], ["O", 0.9902, 0.0111, 0.9647], ["Ga", 0.4981, 0.3273, 0.6398], ["O", 0.182, 0.8088, 0.9668], ["O", 0.7139, 0.7985, 0.8476], ["O", 0.4053, 0.0058, 0.7783], ["Ga", 0.8386, 0.5087, 0.6354], ["La", 0.3328, 0.7991, 0.8712], ["O", 0.9647, 0.5852, 0.8267], ["O", 0.0888, 0.6197, 0.8906], ["O", 0.827, 0.1605, 0.6214], ["O", 0.0174, 0.5016, 0.9633], ["O", 0.7773, 0.2129, 0.6745], ["N", 0.1456, 0.1818, 0.6797], ["O", 0.1817, 0.341, 0.962], ["La", 0.8802, 0.1571, 0.7438], ["O", 0.5156, 0.5229, 0.9644], ["O", 0.8641, 0.3065, 0.9084], ["N", 0.0532, 0.8436, 0.6773], ["O", 0.6601, 0.3336, 0.828], ["N", 0.1751, 0.3468, 0.6244], ["O", 0.1323, 0.3504, 0.8866], ["O", 0.4272, 0.8232, 0.9163], ["N", 0.9542, 0.9771, 0.7315], ["O", 0.3329, 0.1784, 0.6207], ["Ga", 0.4063, 0.053, 0.7418], ["O", 0.6712, 0.8306, 0.6214], ["O", 0.3781, 0.4421, 0.7149], ["Ga", 0.4796, 0.8344, 0.9543], ["O", 0.8382, 0.6849, 0.9632], ["O", 0.9909, 0.492, 0.6211], ["Ga", 0.3279, 0.4562, 0.876], ["O", 0.4918, 0.1754, 0.8846], ["N", 0.514, 0.4978, 0.6215], ["N", 0.6556, 0.8502, 0.9631], ["O", 0.4888, 0.0026, 0.9664], ["O", 0.9037, 0.7665, 0.9092], ["O", 0.6182, 0.1042, 0.7313], ["Ga", 0.3502, 0.517, 0.6338], ["O", 0.9893, 0.0022, 0.8556], ["La", 0.2028, 0.8273, 0.8022], ["La", 0.2179, 0.5403, 0.7434], ["O", 0.8015, 0.1146, 0.8423], ["N", 0.9751, 0.3982, 0.7242], ["La", 0.022, 0.3772, 0.6706], ["O", 0.1622, 0.8283, 0.6207], ["La", 0.6907, 0.6915, 0.7498], ["N", 0.8348, 0.6745, 0.6229], ["O", 0.1085, 0.6554, 0.7635], ["O", 0.7543, 0.0041, 0.7809], ["O", 0.7651, 0.6632, 0.7967], ["Ga", 0.3332, 0.2601, 0.6975], ["O", 0.7226, 0.679, 0.681], ["O", 0.3512, 0.9112, 0.7135], ["La", 0.8522, 0.5144, 0.9323], ["O", 0.3033, 0.1304, 0.966], ["La", 0.4127, 0.3204, 0.937], ["Ga", 0.0424, 0.9951, 0.6964], ["N", 0.3274, 0.1787, 0.7367], ["La", 0.5119, 0.6003, 0.8234], ["Ga", 0.1539, 0.1712, 0.6398], ["La", 0.6148, 0.0905, 0.81], ["Ga", 0.1269, 0.0782, 0.7544], ["Ga", 0.535, 0.9294, 0.7117], ["O", 0.5532, 0.9293, 0.6727], ["O", 0.8295, 0.5921, 0.7274], ["Ga", 0.9309, 0.5168, 0.7489], ["O", 0.4169, 0.5323, 0.9104], ["N", 0.0154, 0.0056, 0.6218], ["Ga", 0.3595, 0.358, 0.7559], ["O", 0.7847, 0.3993, 0.7734], ["O", 0.3248, 0.5941, 0.8511], ["La", 0.1042, 0.9175, 0.939], ["O", 0.5307, 0.7618, 0.7239], ["O", 0.2463, 0.5989, 0.6907], ["N", 0.6483, 0.3261, 0.9564], ["N", 0.4611, 0.5365, 0.7721], ["La", 0.8861, 0.9411, 0.81], ["O", 0.3343, 0.6639, 0.9685], ["O", 0.5079, 0.0094, 0.6224], ["La", 0.9544, 0.3953, 0.8648], ["Ga", 0.6615, 0.6789, 0.6438], ["La", 0.3025, 0.8242, 0.6617], ["Ga", 0.6746, 0.0693, 0.6469], ["La", 0.674, 0.7236, 0.9281], ["O", 0.4771, 0.6401, 0.6605], ["Ga", 0.7912, 0.4976, 0.8069], ["O", 0.1055, 0.9841, 0.7885], ["O", 0.1928, 0.1319, 0.9107], ["O", 0.3215, 0.6668, 0.62], ["La", 0.929, 0.7288, 0.8641], ["La", 0.2423, 0.1258, 0.865], ["O", 0.1479, 0.2738, 0.7578], ["Ga", 0.8878, 0.6777, 0.6915], ["O", 0.771, 0.9821, 0.9048], ["O", 0.7552, 0.487, 0.8809], ["N", 0.427, 0.3849, 0.8525], ["O", 0.8782, 0.5114, 0.6733], ["Ga", 0.8064, 0.9812, 0.8674], ["N", 0.4921, 0.2799, 0.677], ["O", 0.8264, 0.1704, 0.9631], ["Ga", 0.583, 0.3516, 0.8641], ["O", 0.4302, 0.8792, 0.8259], ["O", 0.6691, 0.343, 0.6207], ["La", 0.206, 0.5482, 0.9296]]}, "structure_after_r2scan": {"lattice_angstrom": [[9.228, 5.328, 0.0], [-9.228, 5.328, 0.0], [0.0, 0.0, 46.735]], "sites_fractional": [["Si", 0.0023, 0.4985, 0.5859], ["Si", 0.1669, 0.8322, 0.5858], ["Si", 0.0009, 0.0008, 0.5867], ["Si", 0.1678, 0.3352, 0.5874], ["Si", 0.3331, 0.6696, 0.5853], ["Si", 0.3316, 0.1657, 0.5855], ["Si", 0.5057, 0.4994, 0.5851], ["Si", 0.6685, 0.8345, 0.5874], ["Si", 0.502, 0.001, 0.5876], ["Si", 0.667, 0.3314, 0.5847], ["Si", 0.8339, 0.6699, 0.5857], ["Si", 0.8338, 0.1648, 0.5872], ["C", 0.1661, 0.6661, 0.5724], ["C", 0.3345, 0.9998, 0.5736], ["C", 0.167, 0.1687, 0.573], ["C", 0.3359, 0.5013, 0.5733], ["C", 0.5017, 0.8352, 0.5735], ["C", 0.5003, 0.3305, 0.5722], ["C", 0.6682, 0.6687, 0.5725], ["C", 0.8337, 0.9998, 0.5732], ["C", 0.6678, 0.166, 0.5732], ["C", 0.8345, 0.5006, 0.5731], ["C", 0.0011, 0.834, 0.5726], ["C", 0.0007, 0.3321, 0.5735], ["Si", 0.1663, 0.6665, 0.5322], ["Si", 0.3337, 0.9998, 0.5327], ["Si", 0.1663, 0.1672, 0.5326], ["Si", 0.3335, 0.5, 0.5326], ["Si", 0.5007, 0.8339, 0.5328], ["Si", 0.4998, 0.3325, 0.532], ["Si", 0.667, 0.6676, 0.5323], ["Si", 0.8332, 0.9998, 0.5328], ["Si", 0.6667, 0.166, 0.5326], ["Si", 0.8337, 0.5002, 0.5324], ["Si", 1.0, 0.8335, 0.5324], ["Si", 0.0001, 0.3326, 0.5327], ["C", 0.1667, 0.5, 0.5191], ["C", 0.3333, 0.8333, 0.5191], ["C", 0.1667, 1.0, 0.5191], ["C", 0.3333, 0.3333, 0.5191], ["C", 0.5, 0.6667, 0.5191], ["C", 0.5, 0.1667, 0.5191], ["C", 0.6667, 0.5, 0.5191], ["C", 0.8333, 0.8333, 0.5191], ["C", 0.6667, 1.0, 0.5191], ["C", 0.8333, 0.3333, 0.5191], ["C", 0.0, 0.6667, 0.5191], ["C", 0.0, 0.1667, 0.5191], ["Si", 0.1667, 0.5, 0.4786], ["Si", 0.3333, 0.8333, 0.4786], ["Si", 0.1667, 1.0, 0.4786], ["Si", 0.3333, 0.3333, 0.4786], ["Si", 0.5, 0.6667, 0.4786], ["Si", 0.5, 0.1667, 0.4786], ["Si", 0.6667, 0.5, 0.4786], ["Si", 0.8333, 0.8333, 0.4786], ["Si", 0.6667, 1.0, 0.4786], ["Si", 0.8333, 0.3333, 0.4786], ["Si", 0.0, 0.6667, 0.4786], ["Si", 0.0, 0.1667, 0.4786], ["C", 0.1667, 0.6667, 0.4651], ["C", 0.3333, 0.0, 0.4651], ["C", 0.1667, 0.1667, 0.4651], ["C", 0.3333, 0.5, 0.4651], ["C", 0.5, 0.8333, 0.4651], ["C", 0.5, 0.3333, 0.4651], ["C", 0.6667, 0.6667, 0.4651], ["C", 0.8333, 0.0, 0.4651], ["C", 0.6667, 0.1667, 0.4651], ["C", 0.8333, 0.5, 0.4651], ["C", 0.0, 0.8333, 0.4651], ["C", 0.0, 0.3333, 0.4651], ["Si", 0.1667, 0.6667, 0.4247], ["Si", 0.3333, 0.0, 0.4247], ["Si", 0.1667, 0.1667, 0.4247], ["Si", 0.3333, 0.5, 0.4247], ["Si", 0.5, 0.8333, 0.4247], ["Si", 0.5, 0.3333, 0.4247], ["Si", 0.6667, 0.6667, 0.4247], ["Si", 0.8333, 0.0, 0.4247], ["Si", 0.6667, 0.1667, 0.4247], ["Si", 0.8333, 0.5, 0.4247], ["Si", 0.0, 0.8333, 0.4247], ["Si", 0.0, 0.3333, 0.4247], ["C", 1.0, 0.5, 0.4114], ["C", 0.1667, 0.8333, 0.4114], ["C", 0.0, 0.0, 0.4114], ["C", 0.1667, 0.3333, 0.4114], ["C", 0.3333, 0.6667, 0.4114], ["C", 0.3333, 0.1667, 0.4114], ["C", 0.5, 0.5, 0.4114], ["C", 0.6667, 0.8333, 0.4114], ["C", 0.5, 1.0, 0.4114], ["C", 0.6667, 0.3333, 0.4114], ["C", 0.8333, 0.6667, 0.4114], ["C", 0.8333, 0.1667, 0.4114], ["Si", 1.0, 0.5, 0.3709], ["Si", 0.1667, 0.8333, 0.3709], ["Si", 0.0, 0.0, 0.3709], ["Si", 0.1667, 0.3333, 0.3709], ["Si", 0.3333, 0.6667, 0.3709], ["Si", 0.3333, 0.1667, 0.3709], ["Si", 0.5, 0.5, 0.3709], ["Si", 0.6667, 0.8333, 0.3709], ["Si", 0.5, 1.0, 0.3709], ["Si", 0.6667, 0.3333, 0.3709], ["Si", 0.8333, 0.6667, 0.3709], ["Si", 0.8333, 0.1667, 0.3709], ["C", 0.1667, 0.6667, 0.3574], ["C", 0.3333, 0.0, 0.3574], ["C", 0.1667, 0.1667, 0.3574], ["C", 0.3333, 0.5, 0.3574], ["C", 0.5, 0.8333, 0.3574], ["C", 0.5, 0.3333, 0.3574], ["C", 0.6667, 0.6667, 0.3574], ["C", 0.8333, 0.0, 0.3574], ["C", 0.6667, 0.1667, 0.3574], ["C", 0.8333, 0.5, 0.3574], ["C", 0.0, 0.8333, 0.3574], ["C", 0.0, 0.3333, 0.3574], ["H", 0.1667, 0.6667, 0.3345], ["H", 0.3333, 0.0, 0.3345], ["H", 0.1667, 0.1667, 0.3345], ["H", 0.3333, 0.5, 0.3345], ["H", 0.5, 0.8333, 0.3345], ["H", 0.5, 0.3333, 0.3345], ["H", 0.6667, 0.6667, 0.3345], ["H", 0.8333, 0.0, 0.3345], ["H", 0.6667, 0.1667, 0.3345], ["H", 0.8333, 0.5, 0.3345], ["H", 0.0, 0.8333, 0.3345], ["H", 0.0, 0.3333, 0.3345], ["Si", 0.0013, 0.4984, 0.9997], ["Si", 0.1689, 0.8269, 0.0019], ["Si", 0.9967, 0.001, 0.0002], ["Si", 0.1675, 0.3333, 0.9986], ["Si", 0.3309, 0.6638, 0.0038], ["Si", 0.3268, 0.1596, 0.0008], ["Si", 0.5025, 0.5041, 0.9996], ["Si", 0.6647, 0.8362, 0.9999], ["Si", 0.4977, 0.003, 0.0023], ["Si", 0.6614, 0.3313, 0.995], ["Si", 0.8328, 0.6698, 0.9993], ["Si", 0.8302, 0.1659, 0.9989], ["C", 0.1637, 0.661, 0.0154], ["C", 0.3308, 0.998, 0.0149], ["C", 0.1642, 0.1667, 0.0133], ["C", 0.3332, 0.4974, 0.0137], ["C", 0.4979, 0.8344, 0.0147], ["C", 0.4973, 0.3319, 0.0117], ["C", 0.6675, 0.6694, 0.0134], ["C", 0.8316, 0.0009, 0.0135], ["C", 0.6663, 0.1698, 0.0127], ["C", 0.8313, 0.499, 0.011], ["C", 0.0014, 0.8344, 0.0129], ["C", 0.9996, 0.3314, 0.0125], ["Si", 0.1655, 0.6652, 0.0548], ["Si", 0.3329, 0.9998, 0.0545], ["Si", 0.166, 0.1671, 0.0537], ["Si", 0.333, 0.4985, 0.054], ["Si", 0.5001, 0.8338, 0.0545], ["Si", 0.5001, 0.3331, 0.0529], ["Si", 0.6669, 0.6672, 0.0536], ["Si", 0.833, 0.0002, 0.0537], ["Si", 0.6671, 0.1683, 0.0533], ["Si", 0.8322, 0.499, 0.0526], ["Si", 0.0, 0.8335, 0.0536], ["Si", 0.0, 0.3327, 0.0532], ["C", 0.1667, 0.5, 0.0672], ["C", 0.3333, 0.8333, 0.0672], ["C", 0.1667, 1.0, 0.0672], ["C", 0.3333, 0.3333, 0.0672], ["C", 0.5, 0.6667, 0.0672], ["C", 0.5, 0.1667, 0.0672], ["C", 0.6667, 0.5, 0.0672], ["C", 0.8333, 0.8333, 0.0672], ["C", 0.6667, 1.0, 0.0672], ["C", 0.8333, 0.3333, 0.0672], ["C", 0.0, 0.6667, 0.0672], ["C", 0.0, 0.1667, 0.0672], ["Si", 0.1667, 0.5, 0.1077], ["Si", 0.3333, 0.8333, 0.1077], ["Si", 0.1667, 1.0, 0.1077], ["Si", 0.3333, 0.3333, 0.1077], ["Si", 0.5, 0.6667, 0.1077], ["Si", 0.5, 0.1667, 0.1077], ["Si", 0.6667, 0.5, 0.1077], ["Si", 0.8333, 0.8333, 0.1077], ["Si", 0.6667, 1.0, 0.1077], ["Si", 0.8333, 0.3333, 0.1077], ["Si", 0.0, 0.6667, 0.1077], ["Si", 0.0, 0.1667, 0.1077], ["C", 0.1667, 0.6667, 0.1212], ["C", 0.3333, 0.0, 0.1212], ["C", 0.1667, 0.1667, 0.1212], ["C", 0.3333, 0.5, 0.1212], ["C", 0.5, 0.8333, 0.1212], ["C", 0.5, 0.3333, 0.1212], ["C", 0.6667, 0.6667, 0.1212], ["C", 0.8333, 0.0, 0.1212], ["C", 0.6667, 0.1667, 0.1212], ["C", 0.8333, 0.5, 0.1212], ["C", 0.0, 0.8333, 0.1212], ["C", 0.0, 0.3333, 0.1212], ["Si", 0.1667, 0.6667, 0.1616], ["Si", 0.3333, 0.0, 0.1616], ["Si", 0.1667, 0.1667, 0.1616], ["Si", 0.3333, 0.5, 0.1616], ["Si", 0.5, 0.8333, 0.1616], ["Si", 0.5, 0.3333, 0.1616], ["Si", 0.6667, 0.6667, 0.1616], ["Si", 0.8333, 0.0, 0.1616], ["Si", 0.6667, 0.1667, 0.1616], ["Si", 0.8333, 0.5, 0.1616], ["Si", 0.0, 0.8333, 0.1616], ["Si", 0.0, 0.3333, 0.1616], ["C", 1.0, 0.5, 0.175], ["C", 0.1667, 0.8333, 0.175], ["C", 0.0, 0.0, 0.175], ["C", 0.1667, 0.3333, 0.175], ["C", 0.3333, 0.6667, 0.175], ["C", 0.3333, 0.1667, 0.175], ["C", 0.5, 0.5, 0.175], ["C", 0.6667, 0.8333, 0.175], ["C", 0.5, 1.0, 0.175], ["C", 0.6667, 0.3333, 0.175], ["C", 0.8333, 0.6667, 0.175], ["C", 0.8333, 0.1667, 0.175], ["Si", 1.0, 0.5, 0.2155], ["Si", 0.1667, 0.8333, 0.2155], ["Si", 0.0, 0.0, 0.2155], ["Si", 0.1667, 0.3333, 0.2155], ["Si", 0.3333, 0.6667, 0.2155], ["Si", 0.3333, 0.1667, 0.2155], ["Si", 0.5, 0.5, 0.2155], ["Si", 0.6667, 0.8333, 0.2155], ["Si", 0.5, 1.0, 0.2155], ["Si", 0.6667, 0.3333, 0.2155], ["Si", 0.8333, 0.6667, 0.2155], ["Si", 0.8333, 0.1667, 0.2155], ["C", 0.1667, 0.6667, 0.229], ["C", 0.3333, 0.0, 0.229], ["C", 0.1667, 0.1667, 0.229], ["C", 0.3333, 0.5, 0.229], ["C", 0.5, 0.8333, 0.229], ["C", 0.5, 0.3333, 0.229], ["C", 0.6667, 0.6667, 0.229], ["C", 0.8333, 0.0, 0.229], ["C", 0.6667, 0.1667, 0.229], ["C", 0.8333, 0.5, 0.229], ["C", 0.0, 0.8333, 0.229], ["C", 0.0, 0.3333, 0.229], ["H", 0.1667, 0.6667, 0.2519], ["H", 0.3333, 0.0, 0.2519], ["H", 0.1667, 0.1667, 0.2519], ["H", 0.3333, 0.5, 0.2519], ["H", 0.5, 0.8333, 0.2519], ["H", 0.5, 0.3333, 0.2519], ["H", 0.6667, 0.6667, 0.2519], ["H", 0.8333, 0.0, 0.2519], ["H", 0.6667, 0.1667, 0.2519], ["H", 0.8333, 0.5, 0.2519], ["H", 0.0, 0.8333, 0.2519], ["H", 0.0, 0.3333, 0.2519], ["O", 0.1764, 0.8842, 0.8523], ["La", 0.6884, 0.3078, 0.7039], ["La", 0.6367, 0.1352, 0.9274], ["La", 0.9818, 0.1635, 0.9296], ["Ga", 0.0055, 0.8391, 0.6385], ["Ga", 0.4273, 0.6042, 0.6971], ["O", 0.9928, 0.0057, 0.9649], ["Ga", 0.4983, 0.324, 0.6398], ["O", 0.1795, 0.8083, 0.9676], ["O", 0.709, 0.8, 0.8467], ["O", 0.4018, 0.9973, 0.7778], ["Ga", 0.8374, 0.5051, 0.6348], ["La", 0.3275, 0.7946, 0.872], ["O", 0.9614, 0.5819, 0.8283], ["O", 0.0859, 0.6167, 0.8926], ["O", 0.8294, 0.1627, 0.6222], ["O", 0.0175, 0.5019, 0.9644], ["O", 0.7808, 0.1833, 0.6766], ["N", 0.1436, 0.1716, 0.6804], ["O", 0.1746, 0.3374, 0.9626], ["La", 0.8735, 0.1378, 0.7401], ["O", 0.5116, 0.516, 0.9646], ["O", 0.8688, 0.3088, 0.9099], ["N", 0.0498, 0.83, 0.6776], ["O", 0.6589, 0.3341, 0.83], ["N", 0.1762, 0.3432, 0.6254], ["O", 0.1329, 0.3489, 0.8873], ["O", 0.4208, 0.8326, 0.9166], ["N", 0.9542, 0.9583, 0.7322], ["O", 0.3329, 0.1757, 0.6213], ["Ga", 0.4001, 0.0407, 0.7412], ["O", 0.6717, 0.8335, 0.6227], ["O", 0.3808, 0.4344, 0.7158], ["Ga", 0.4784, 0.8329, 0.9535], ["O", 0.835, 0.6818, 0.9641], ["O", 0.9931, 0.4923, 0.6215], ["Ga", 0.3269, 0.4586, 0.8765], ["O", 0.4905, 0.1901, 0.8898], ["N", 0.5144, 0.4956, 0.6221], ["N", 0.6516, 0.8447, 0.9636], ["O", 0.4895, 0.9998, 0.9669], ["O", 0.9093, 0.7695, 0.9097], ["O", 0.6095, 0.0887, 0.7316], ["Ga", 0.3512, 0.5142, 0.6339], ["O", 0.9822, 0.0073, 0.854], ["La", 0.2047, 0.8244, 0.8032], ["La", 0.206, 0.5246, 0.7422], ["O", 0.7911, 0.124, 0.845], ["N", 0.9654, 0.3832, 0.7254], ["La", 0.0152, 0.3609, 0.6673], ["O", 0.1625, 0.8259, 0.6211], ["La", 0.6775, 0.6635, 0.7493], ["N", 0.8335, 0.6716, 0.6236], ["O", 0.1011, 0.6356, 0.7658], ["O", 0.7706, 0.025, 0.7816], ["O", 0.7625, 0.6578, 0.7976], ["Ga", 0.3314, 0.2516, 0.6978], ["O", 0.7213, 0.6715, 0.6813], ["O", 0.3414, 0.8945, 0.7136], ["La", 0.8569, 0.5184, 0.9331], ["O", 0.3078, 0.1349, 0.966], ["La", 0.418, 0.3189, 0.9355], ["Ga", 0.0415, 0.9818, 0.6967], ["N", 0.3247, 0.1684, 0.7366], ["La", 0.5093, 0.5923, 0.8238], ["Ga", 0.1558, 0.1662, 0.6401], ["La", 0.6181, 0.0974, 0.8093], ["Ga", 0.1262, 0.0672, 0.7544], ["Ga", 0.525, 0.9139, 0.7119], ["O", 0.5458, 0.9174, 0.6731], ["O", 0.8228, 0.5733, 0.7271], ["Ga", 0.9235, 0.5019, 0.75], ["O", 0.4178, 0.5375, 0.9108], ["N", 0.0126, 0.0013, 0.623], ["Ga", 0.3541, 0.3457, 0.756], ["O", 0.7775, 0.3915, 0.7751], ["O", 0.3228, 0.5928, 0.8508], ["La", 0.1141, 0.9193, 0.9385], ["O", 0.5216, 0.748, 0.7247], ["O", 0.2385, 0.5804, 0.69], ["N", 0.6511, 0.3259, 0.9574], ["N", 0.4599, 0.5197, 0.7736], ["La", 0.8837, 0.933, 0.8087], ["O", 0.3332, 0.6646, 0.9686], ["O", 0.5083, 0.0038, 0.6229], ["La", 0.9516, 0.3908, 0.8656], ["Ga", 0.6611, 0.6752, 0.6439], ["La", 0.2988, 0.81, 0.6609], ["Ga", 0.6739, 0.0478, 0.6464], ["La", 0.6755, 0.7219, 0.929], ["O", 0.4768, 0.6355, 0.6611], ["Ga", 0.7907, 0.4948, 0.8078], ["O", 0.1092, 0.9815, 0.7895], ["O", 0.1925, 0.1314, 0.9103], ["O", 0.3208, 0.6625, 0.6205], ["La", 0.9227, 0.7269, 0.8647], ["La", 0.2338, 0.1261, 0.8644], ["O", 0.1442, 0.261, 0.7584], ["Ga", 0.8835, 0.6632, 0.6912], ["O", 0.7673, 0.977, 0.9044], ["O", 0.7485, 0.4907, 0.8833], ["N", 0.4255, 0.3849, 0.8542], ["O", 0.8716, 0.4956, 0.6726], ["Ga", 0.7985, 0.9819, 0.8665], ["N", 0.4933, 0.2795, 0.6775], ["O", 0.8271, 0.1667, 0.9639], ["Ga", 0.5808, 0.3527, 0.8657], ["O", 0.4312, 0.8935, 0.8276], ["O", 0.6682, 0.3396, 0.6211], ["La", 0.2001, 0.5391, 0.9308]]}, "definitions": "The barrier for holes is the channel's valence edge less the insulator's, and that for electrons is the insulator's conduction edge less the channel's. By our own rule, the glass's valence edge passes over one filled level for every 20 anions, which in oxides usually puts it 0.2 to 0.7 eV under the highest, and with nitrogen can put it further. Its conduction edge passes over up to as many empty levels that are spread over fewer than ten atoms.", "run_times": ["r²SCAN and HSE06 on the channel's crystal (8 atoms): 8 s on 16 vCPUs (Intel Xeon).", "melt, quench and vibrations of the glass with PET-MAD, 6 runs (104 atoms): 1,537 to 4,148 s each on 4 vCPUs (AMD EPYC).", "r²SCAN relaxation of the glass in the DFT code, 6 runs (104 atoms): 262 to 788 s each on 16 vCPUs (Intel Xeon).", "levels of the glass in the DFT code, once with HSE06 and twice with dielectric-dependent PBE0, 6 runs (104 atoms): 551 to 705 s each on 16 vCPUs (Intel Xeon).", "melt and quench of the insulator on the channel with PET-MAD, 10 runs (278 atoms): 1,069 to 2,446 s each on 16 vCPUs (AMD EPYC).", "r²SCAN relaxation of the stack in the DFT code, 10 runs (374 atoms): 213 to 881 s each on 16 vCPUs (Intel Xeon)."]}